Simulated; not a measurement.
{"formula": "Sc2W3O12", "space_group": "Pbcn", "property": "point defect", "of": {"defect": "C on O's site", "site": ["O", "8d", 0.0275, 0.3216, 0.4247]}, "method": {"name": "r²SCAN supercell at one k-point, searched from several starting structures in PBEsol, corrected for its size, and set against HSE06's band edges", "program": "VASP 6.6.1, with our DFT code for the band edges and the permittivity, and pydefect 0.10.1 for the correction", "known_error": "Twenty-four acceptors' levels were 0.26 eV from measured ones on average, and mostly too deep; formation energies were 0.5 eV off for Schottky and Frenkel pairs, nearly all in halides, and a like calculation of neutral oxygen vacancies was 0.8 eV off."}, "notes": ["Each charge's spin was chosen at a k-point that splits degenerate levels, and in PBEsol unless another came close there, so a higher one may be the true one. Only the nearest neighbours are listed, so longer bonds may be left out.", "The remaining notes are on the crystal's structure and ground state.", "In a wide-gap oxide of Ti, V, Nb, Ta, Mo or W, the gap in r²SCAN is typically 0 to 15% below the measured edge of absorption, by our tests."], "caution": "Some of these results are doubtful; see the notes after them.", "structure": {"cell": {"a": 13.365, "b": 9.621, "c": 9.718}, "sites": [["Sc", "8d", 0.119, 0.2493, 0.0342], ["W", "4c", 0, 0.9755, 0.25], ["W", "8d", 0.1444, 0.3959, 0.3809], ["O", "8d", 0.0275, 0.3216, 0.4247], ["O", "8d", 0.0604, 0.1301, 0.8742], ["O", "8d", 0.0904, 0.0828, 0.1689], ["O", "8d", 0.1397, 0.4219, 0.9081], ["O", "8d", 0.1692, 0.3634, 0.2044], ["O", "8d", 0.2392, 0.3212, 0.4853]], "relaxed_in": "r²SCAN", "starting_structure": "a measured one from the Crystallography Open Database"}, "values": {"stable_charges": null, "transition_levels": null, "formation_energy_with_fermi_level_at_valence_band_top_eV": null, "formation_energy_with_fermi_level_in_mid_gap_eV": null}, "ground_state": {"method": "r²SCAN", "program": "our DFT code", "energy_above_hull_meV_per_atom": 0, "magnetic_order": "none"}, "notes_on_the_results": {"notes": ["Charges from +4 to −2 were calculated, in a supercell of 68 atoms whose images lie 9.6 Å apart. There, at one mean-value k-point, away from Γ, VASP relaxed 24 defect structures with PBEsol, and then, with r²SCAN, the best at each charge that the defect held. A relaxation stops, often at its first step in the second functional, once it is predicted to gain under 4 meV more in the first or 8 meV in the second, and that gain is counted. One that runs out of steps may have up to 50 meV left. The size correction (after Kumagai and Oba) uses a static permittivity of 7.2 to 7.7 by axis. Of three sites it is on the one that is lowest at a charge of −2, by 0.02 and 0.07 eV in PBEsol. Its other charges were started only there, and on another site its levels may differ. Of the six sites that O has, only three were calculated.", "The band edges are HSE06's, by our DFT code, 5.7 eV apart. Aligned by the mean electrostatic potential, HSE06's valence-band top lies 0.69 eV below r²SCAN's, and its conduction-band bottom 0.50 eV above r²SCAN's, whose gap is 4.56 eV with the supercell's settings. These values leave out spin–orbit coupling, which hardly changes the ground state's gap. Unless it is said below, a deep level stays put while those edges move, so its depth changes by that edge's shift.", "The defect's levels aren't settled, since at a charge of +4 the whole cell rearranged.", "The study goes on without counting those runs of the defect, so none of the numbers below is settled. As the Fermi level rises through the gap, the defect's charge goes from +3 to +2, then 0, then −1, then −2. (+3/+2) lies 1.26 eV above the valence-band top and 4.49 eV below the conduction-band bottom. (+2/0) lies 3.28 eV above the valence-band top and 2.47 eV below the conduction-band bottom. It takes more than one electron at once, but there the charge +1 lies 0.03 eV higher, so near that a negative U isn't shown. (0/−1) lies 3.76 eV above the valence-band top and 1.98 eV below the conduction-band bottom. (−1/−2) lies 4.65 eV above the valence-band top and 1.09 eV below the conduction-band bottom.", "At a charge of −2, it has 1 W at 1.79 Å and 1 Sc at 2.11 Å, where O had 1 W at 1.77 Å and 1 Sc at 2.12 Å. At a charge of −1, with one unpaired electron and 53% of the atoms' spin on one C, it has 1 W at 1.86 Å and 1 Sc at 2.21 Å, where O had 1 W at 1.77 Å and 1 Sc at 2.12 Å. At a charge of 0, with two unpaired electrons and 58% of the atoms' spin on one C, it has 1 W at 1.95 Å and 1 Sc at 2.30 Å, where O had 1 W at 1.77 Å and 1 Sc at 2.12 Å. At a charge of +2, it has 1 O at 1.27 Å, where O had 1 W at 1.77 Å and 1 Sc at 2.12 Å (of which 1 Sc is now 3.16 Å away and 1 W is now 2.10 Å away), and lies 1.2 Å off the site, and one W atom has moved 1.0 Å away from the defect's site. At a charge of +3, with one unpaired electron and 74% of the atoms' spin on one W and one C, it has 1 O at 1.21 Å, where O had 1 W at 1.77 Å and 1 Sc at 2.12 Å (of which 1 Sc is now 3.30 Å away and 1 W is now 2.16 Å away), and lies 1.3 Å off the site, and 2 O atoms have moved 0.9 to 1.1 Å off their sites.", "Formation energy, not settled: 4.66 eV with the Fermi level in mid-gap (−2.34 eV at the valence-band top and 2.39 eV at the conduction-band bottom), under the conditions of growth that favour the defect most, with chemical potentials, counted from the elements at 0 K, of 0.00 eV for C and −2.69 eV for O, in equilibrium with elemental C, solid Sc₂WO₆ (structure by analogy) and solid W₁₇O₄₇ from the Materials Project. Where the energy is below zero, the defect would form until it had moved the Fermi level.", "At a charge of 0 the defect can capture a hole from the valence-band top, which frees 3.25 eV. Its luminescence isn't settled, since its levels aren't, so these numbers are only for information. The atoms then move, by 12.2 amu^½ Å in mass-weighted distance, and give 2.50 eV to phonons, so the emission peaks at 0.75 eV. Of that relaxation, 0.30 eV is the correction for the cell's size, mostly for the ions' polarisation beyond it. The motion and its forces are only those within the cell. By the forces that set off that motion, the phonons' mean energy is 31 meV, and so the Huang–Rhys factor is 81. That makes the band 0.65 eV wide at half its height in the cold, and 0.89 eV at 300 K. The two states' parabolas cross 0.06 eV up, which is the classical barrier to capture without light. Any error in HSE06's gap passes into these energies. This capture is at the level (+1/0), 3.25 eV above the valence-band top and 2.50 eV below the conduction-band bottom. That isn't among the levels above, since the state at a charge of +1 misses being stable by 0.03 eV where it comes nearest. In that state, with one unpaired electron and 48% of the atoms' spin on one C, it has 1 O at 1.38 Å and 1 Sc at 2.29 Å, where O had 1 W at 1.77 Å and 1 Sc at 2.12 Å (of which 1 W is now 1.98 Å away), and lies 0.8 Å off the site, and one O atom has moved 0.9 Å towards the defect's site.", "At a charge of +4 and +3 at least one starting structure didn't settle, or rearranged the whole cell, and is left out.", "These further numbers aren't settled. Another state at a charge of +4 isn't counted, since the whole cell rearranged. If it is counted, then by r²SCAN's own states, at +4, +3, +2, +1, 0, −1 and −2, (+4/+2) lies 2.00 eV above the valence-band top."]}, "run_times": {"this_property": ["Our DFT code, r²SCAN single point (68 atoms, 8 k-points): 11 s on 16 vCPUs (AMD EPYC).", "Our DFT code, HSE06 single point with band energies (68 atoms, 4 k-points, bands at 3 k-points): 7.9 min on 32 vCPUs (Intel Xeon).", "Our DFT code, r²SCAN single point with band energies (68 atoms, 3×3×3 k-mesh, bands at 4 k-points): 22 s on 16 vCPUs (AMD EPYC).", "Our DFT code, r²SCAN DFPT Γ-point phonons, permittivity and Born charges with their ground state (68 atoms, 8 k-points, further k-points of its own for the field's response): 5.4 min on 16 vCPUs (AMD EPYC).", "pydefect, finite-size charge corrections, 30 runs: 2 to 3 s each on 4 vCPUs, summing to 61 s.", "Its runs, timed or not, include those on the perfect crystal, and any on an element, but not those behind its hull of competing phases."]}}